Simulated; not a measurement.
{"material": "amorphous SiO₂/largely crystalline HfO₂ with an oxide layer of 75% Cs and 25% Mg", "family": "dipole layers between amorphous silica and largely crystalline hafnia", "design": {"dopant": "Cs", "codopant": "Mg", "share": 25}, "added_cations_1e14_per_cm2": {"Cs": 5.44, "Mg": 1.81}, "method": "Learned potentials made this structure. NEP89 quenched the two films, and PET-MAD relaxed them, and then, with every mass set to 25 u, melted the middle of the stack at 5000 K, held it at 3200 K for 4.5 ps, cooled it to 1400 K in 9 ps and then to 100 K, and relaxed it. r²SCAN at 500 eV (PAW, Γ point, dipole correction) then relaxed it for up to 12 steps, towards 0.12 eV/Å. Atoms tagged 0 stayed where the potentials put them, and those tagged 2 moved as one body. The undoped stacks' and crystalline oxides' values were calculated beforehand in the DFT code, with the same PAW files. A threshold shift is the vacuum step of a blank, which is the same stack with a layer of HfO₂, less this stack's.", "check_against_measurements": "This method missed its check: for six elements, differences between mean shifts were 0.32 V off, where 0.25 was allowed and predicting no change gives 0.44. That supports a large change's direction, and not its size. The other quantities are unchecked. No measured shift was compared for Cs.", "limits": "There is no silicon channel, gate metal or fixed charge, and the layer was put at the interface by hand. The potentials have no explicit long-range electrostatics. PET-MAD's energies favour large dipoles more than r²SCAN's do, so it probably exaggerates differences between layers. The slab's free faces can set its gap. The melt's height is fixed by an assumed volume for each oxide, which the added thickness mostly repeats.", "note": "This is one small glass. Its step scatters from glass to glass by 0.6 to 1.2 V, depending on the layer, so only the mean of many is a prediction. A state's shares are as the DFT code divides it among the atoms, and another division would give other shares.", "zero_of_the_shifts": "The blank only adds HfO₂ to HfO₂, which should shift nothing, yet its vacuum step lies 0.26 ± 0.05 V from that of the stack with no layer, for an unknown cause. So the zero of these shifts is unsure by about that much, and those from the blank were mostly more negative than the measured ones.", "threshold_shift_of_all_cells_V": {"mean": -1.752, "standard_error": 0.116, "cells": 122, "mean_from_the_stack_with_no_layer": -1.481}, "r2SCAN": {"vacuum_step_hafnia_less_silica_eV": -0.882, "slab_gap_eV": 3.859, "highest_filled_state_shares": {"Si": 0.0, "O": 0.92, "Hf": 0.05, "Mg": 0.0, "Cs": 0.02}, "lowest_empty_state_shares": {"Si": 0.06, "O": 0.51, "Hf": 0.07, "Mg": 0.06, "Cs": 0.3}, "threshold_shift_V": -0.511, "largest_force_left_eV_per_angstrom": 0.114, "dopants": {"Cs": {"effective_coordination_number": 4.87, "oxygen_bond_angstrom": 3.075, "share_of_its_oxygens_on_Si": 0.54, "share_of_its_oxygens_on_Hf": 0.46}, "Mg": {"effective_coordination_number": 3.82, "oxygen_bond_angstrom": 1.984, "share_of_its_oxygens_on_Si": 0.5, "share_of_its_oxygens_on_Hf": 0.5}}, "Si_O_Si_bridges": 47, "oxygens_on_one_Si": 3, "O_O_bonds": 0}, "structure_from_the_learned_potentials": {"cell_angstrom": [10.5, 10.5, 30.0], "elements": "Si O O O O O O O O O Si Si O Si O O O O O Si O O Si Si Si O O Si O O O O O Si Si Si Si O O O Si O Si O O Si O Si O O O O O O O Si Si O O Si O Si Si O O Si O O O O O Si Hf Hf O Hf Hf O O O Hf O Hf O O O O O O O O O O O Hf Hf O O O O O O O O O O O Hf O O O Hf O Hf Hf O Hf O O Hf O Hf Hf O O Hf O O Hf O O Hf Hf O Hf O O O Hf O Hf O O Hf Mg Cs Cs Cs Cs O O O O Cs O Cs Mg", "tags": "0100100000001111101000011001101000111101010101101010101100100110000111101112121222122222222111221122211212211212121112121222111221112121111212211111111111111", "positions_angstrom": [[1.001, 0.464, 6.316], [0.773, 9.413, 10.086], [0.733, 9.462, 5.69], [10.414, 1.648, 5.975], [2.677, 8.957, 11.981], [9.079, 9.995, 8.653], [3.467, 5.588, 7.528], [7.79, 6.24, 5.328], [2.524, 7.428, 5.703], [0.857, 7.606, 7.641], [3.625, 1.691, 6.78], [9.263, 5.832, 5.911], [9.37, 1.683, 12.44], [4.146, 9.522, 11.663], [6.833, 1.162, 12.232], [7.695, 3.782, 12.231], [8.028, 4.777, 9.829], [1.061, 4.887, 7.878], [0.933, 0.423, 12.261], [0.24, 6.236, 8.271], [2.949, 3.075, 7.266], [9.174, 3.035, 8.008], [0.988, 7.881, 6.039], [8.792, 4.631, 11.286], [2.378, 4.356, 11.364], [4.939, 6.402, 5.38], [7.831, 2.153, 5.95], [0.296, 2.036, 11.537], [0.071, 6.584, 9.831], [4.55, 7.909, 7.46], [4.982, 1.772, 10.395], [6.599, 3.22, 8.008], [0.977, 0.293, 7.922], [2.572, 4.368, 8.141], [7.989, 2.191, 11.763], [0.048, 0.044, 9.184], [0.192, 6.62, 11.435], [7.381, 8.808, 10.496], [10.41, 6.859, 5.318], [5.297, 8.477, 12.076], [3.802, 6.824, 6.495], [7.851, 2.232, 10.147], [9.294, 2.764, 6.384], [6.651, 6.347, 11.963], [5.089, 1.95, 6.112], [6.297, 7.626, 11.076], [2.649, 4.175, 9.742], [7.906, 3.385, 8.985], [1.349, 5.586, 11.82], [3.947, 0.714, 8.013], [4.359, 0.377, 12.551], [9.305, 6.053, 7.535], [0.064, 1.403, 10.042], [6.349, 5.993, 7.49], [3.693, 4.905, 12.032], [5.248, 1.652, 12.033], [7.565, 9.588, 8.984], [6.233, 4.165, 5.553], [0.318, 8.086, 12.183], [6.339, 5.727, 5.883], [6.504, 0.295, 8.758], [4.961, 0.573, 9.265], [1.152, 9.446, 11.652], [2.498, 0.951, 5.868], [7.126, 8.416, 7.965], [6.422, 2.822, 6.421], [9.533, 4.225, 5.658], [9.281, 6.004, 11.993], [5.553, 7.105, 9.739], [1.712, 2.889, 11.879], [4.359, 9.808, 10.088], [5.906, 7.376, 8.195], [1.72, 3.029, 20.455], [8.813, 3.063, 20.574], [8.855, 9.759, 19.113], [8.84, 7.041, 24.253], [5.435, 8.113, 20.59], [1.837, 8.296, 22.669], [1.792, 6.713, 18.889], [1.84, 0.321, 22.863], [3.589, 9.708, 23.152], [5.339, 8.296, 22.671], [7.166, 5.652, 19.451], [0.093, 5.892, 24.676], [3.589, 3.085, 24.624], [8.84, 5.569, 22.867], [0.09, 8.331, 24.625], [5.338, 3.045, 22.667], [7.086, 3.084, 24.623], [7.089, 8.334, 24.628], [3.591, 0.645, 24.677], [8.735, 4.286, 18.979], [2.143, 1.303, 19.54], [7.061, 9.46, 21.09], [3.59, 4.456, 23.152], [0.09, 9.706, 23.155], [10.432, 5.595, 16.991], [0.022, 6.982, 20.624], [0.09, 3.083, 24.622], [7.089, 0.644, 24.682], [1.84, 3.046, 22.667], [3.695, 6.885, 20.514], [0.109, 4.253, 20.991], [3.59, 5.894, 24.68], [3.569, 3.901, 20.941], [8.839, 8.296, 22.671], [5.342, 0.32, 22.863], [0.265, 0.181, 19.082], [5.412, 4.412, 18.998], [5.338, 5.57, 22.864], [1.894, 4.225, 18.869], [7.089, 9.706, 23.157], [3.769, 9.757, 17.157], [1.841, 7.041, 24.251], [5.427, 3.004, 20.437], [6.364, 8.174, 15.932], [5.026, 8.18, 17.261], [8.839, 0.32, 22.868], [5.522, 9.405, 18.969], [5.34, 1.791, 24.251], [5.706, 6.936, 18.824], [8.839, 1.792, 24.252], [5.339, 7.041, 24.253], [7.088, 5.895, 24.677], [3.671, 9.459, 20.932], [3.596, 10.444, 19.069], [4.801, 1.502, 19.376], [0.09, 0.644, 24.678], [1.841, 1.793, 24.25], [7.138, 6.954, 20.946], [0.127, 9.472, 21.042], [1.78, 7.992, 20.523], [7.088, 4.457, 23.152], [0.206, 0.555, 17.221], [0.091, 4.457, 23.152], [10.302, 1.891, 20.064], [7.078, 4.302, 21.051], [7.259, 1.899, 20.167], [8.884, 8.243, 20.528], [1.842, 5.571, 22.861], [0.049, 5.604, 18.884], [3.586, 8.335, 24.622], [8.839, 3.046, 22.669], [3.54, 5.628, 18.906], [7.041, 0.109, 19.531], [6.721, 5.54, 15.103], [7.855, 9.355, 13.568], [9.57, 8.357, 16.592], [2.574, 0.985, 15.092], [8.714, 6.879, 18.892], [5.138, 2.96, 12.873], [1.786, 9.305, 19.017], [3.9, 6.465, 17.108], [2.032, 6.079, 14.903], [10.014, 3.609, 11.099], [9.501, 2.875, 16.407], [5.558, 4.675, 12.002]]}, "structure_after_r2SCAN": {"cell_angstrom": [10.5, 10.5, 30.0], "elements": "Si O O O O O O O O O Si Si O Si O O O O O Si O O Si Si Si O O Si O O O O O Si Si Si Si O O O Si O Si O O Si O Si O O O O O O O Si Si O O Si O Si Si O O Si O O O O O Si Hf Hf O Hf Hf O O O Hf O Hf O O O O O O O O O O O Hf Hf O O O O O O O O O O O Hf O O O Hf O Hf Hf O Hf O O Hf O Hf Hf O O Hf O O Hf O O Hf Hf O Hf O O O Hf O Hf O O Hf Mg Cs Cs Cs Cs O O O O Cs O Cs Mg", "tags": "0100100000001111101000011001101000111101010101101010101100100110000111101112121222122222222111221122211212211212121112121222111221112121111212211111111111111", "positions_angstrom": [[1.001, 0.464, 6.316], [0.791, 9.391, 10.061], [0.733, 9.462, 5.69], [10.414, 1.648, 5.975], [2.73, 8.943, 11.945], [9.079, 9.995, 8.653], [3.467, 5.588, 7.528], [7.79, 6.24, 5.328], [2.524, 7.428, 5.703], [0.857, 7.606, 7.641], [3.625, 1.691, 6.78], [9.263, 5.832, 5.911], [9.419, 1.71, 12.43], [4.2, 9.523, 11.669], [6.884, 1.137, 12.21], [7.75, 3.77, 12.188], [8.062, 4.779, 9.815], [1.061, 4.887, 7.878], [0.95, 0.403, 12.211], [0.24, 6.236, 8.271], [2.949, 3.075, 7.266], [9.174, 3.035, 8.008], [0.988, 7.881, 6.039], [8.86, 4.622, 11.247], [2.45, 4.317, 11.346], [4.939, 6.402, 5.38], [7.831, 2.153, 5.95], [0.345, 2.014, 11.51], [0.108, 6.549, 9.84], [4.55, 7.909, 7.46], [4.999, 1.782, 10.401], [6.599, 3.22, 8.008], [0.977, 0.293, 7.922], [2.572, 4.368, 8.141], [8.029, 2.171, 11.738], [0.052, 0.025, 9.179], [0.284, 6.58, 11.444], [7.398, 8.815, 10.491], [10.41, 6.859, 5.318], [5.326, 8.452, 12.096], [3.802, 6.824, 6.495], [7.868, 2.223, 10.13], [9.294, 2.764, 6.384], [6.722, 6.336, 11.937], [5.089, 1.95, 6.112], [6.334, 7.62, 11.081], [2.653, 4.133, 9.724], [7.906, 3.385, 8.985], [1.473, 5.58, 11.818], [3.947, 0.714, 8.013], [4.407, 0.374, 12.552], [9.305, 6.053, 7.535], [0.064, 1.388, 10.025], [6.349, 5.993, 7.49], [3.826, 4.803, 11.934], [5.298, 1.637, 12.032], [7.565, 9.588, 8.984], [6.233, 4.165, 5.553], [0.396, 8.06, 12.156], [6.339, 5.727, 5.883], [6.504, 0.295, 8.758], [4.968, 0.582, 9.269], [1.209, 9.428, 11.619], [2.498, 0.951, 5.868], [7.126, 8.416, 7.965], [6.422, 2.822, 6.421], [9.533, 4.225, 5.658], [9.377, 5.954, 12.006], [5.572, 7.12, 9.743], [1.753, 2.87, 11.873], [4.399, 9.806, 10.093], [5.906, 7.376, 8.195], [3.865, 2.576, 19.828], [11.016, 2.613, 19.946], [10.98, 9.337, 18.495], [11.006, 6.598, 23.624], [7.57, 7.616, 20.002], [4.002, 7.852, 22.039], [3.97, 6.237, 18.314], [4.005, -0.122, 22.234], [5.755, 9.264, 22.523], [7.505, 7.852, 22.041], [9.324, 5.182, 18.829], [2.258, 5.448, 24.047], [5.755, 2.641, 23.994], [11.005, 5.126, 22.238], [2.255, 7.888, 23.996], [7.503, 2.602, 22.038], [9.251, 2.64, 23.994], [9.254, 7.89, 23.999], [5.756, 0.201, 24.048], [10.927, 3.828, 18.336], [4.343, 0.906, 18.802], [9.199, 9.009, 20.462], [5.755, 4.013, 22.523], [2.255, 9.263, 22.526], [12.547, 5.276, 16.347], [2.138, 6.549, 19.954], [2.256, 2.64, 23.992], [9.254, 0.201, 24.052], [4.005, 2.603, 22.038], [5.809, 6.434, 19.97], [2.279, 3.823, 20.359], [5.756, 5.45, 24.05], [5.748, 3.484, 20.238], [11.004, 7.852, 22.041], [7.507, -0.123, 22.234], [2.381, -0.235, 18.468], [7.641, 3.846, 18.308], [7.504, 5.127, 22.235], [4.004, 3.735, 18.213], [9.255, 9.263, 22.528], [5.914, 9.3, 16.547], [4.007, 6.598, 23.621], [7.636, 2.52, 19.8], [8.369, 7.527, 15.442], [7.032, 7.629, 16.733], [11.004, -0.124, 22.239], [7.648, 8.862, 18.363], [7.506, 1.348, 23.622], [7.74, 6.365, 18.286], [11.005, 1.348, 23.623], [7.504, 6.598, 23.624], [9.253, 5.451, 24.048], [5.805, 9.012, 20.319], [5.74, 9.964, 18.48], [7.061, 0.946, 18.795], [2.256, 0.201, 24.048], [4.006, 1.35, 23.621], [9.293, 6.494, 20.319], [2.27, 9.017, 20.418], [3.899, 7.553, 19.904], [9.254, 4.014, 22.523], [2.212, 0.359, 16.682], [2.256, 4.014, 22.522], [12.534, 1.392, 19.633], [9.26, 3.844, 20.416], [9.465, 1.448, 19.554], [11.008, 7.813, 19.889], [4.008, 5.128, 22.231], [2.167, 5.198, 18.222], [5.751, 7.891, 23.993], [11.004, 2.602, 22.039], [5.664, 5.114, 18.397], [9.11, -0.326, 18.918], [8.285, 4.718, 15.036], [8.337, 9.367, 13.39], [11.24, 8.073, 15.808], [4.737, 1.567, 15.712], [10.81, 6.448, 18.245], [5.241, 2.922, 12.926], [3.904, 8.877, 18.385], [5.989, 5.874, 16.531], [3.846, 6.533, 14.502], [10.075, 3.6, 11.057], [11.647, 2.642, 15.355], [5.704, 4.637, 12.042]]}, "run_times": ["melt and quench of 2 cells with the learned potential PET-MAD, 64 runs (157 atoms): 2,923 to 5,324 s each on 4 vCPUs (AMD EPYC, Intel Xeon).", "r²SCAN relaxation, 126 runs (157 atoms): 111 to 1,093 s each on 16 vCPUs (AMD EPYC, Intel Xeon).", "HSE06 single point, 4 runs (157 atoms): 379 to 848 s each on 16 vCPUs (AMD EPYC, Intel Xeon)."]}